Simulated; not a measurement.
{"formula": "La2Ag6Zn", "space_group": "P-3m1", "property": "Bader charges", "method": {"name": "r²SCAN, with Bader's analysis of the density", "program": "our DFT code", "known_error": "In our tests on over 100 crystals, our DFT code's and VASP's mean charges of an element differed by 0.01 e in the median, and by about 0.3 e at most, in perchlorates, where our DFT code's match a calculation with all the electrons."}, "notes": ["A Bader charge is not an oxidation state: in a salt it's usually smaller, and in an alloy it also counts how the atoms share the space.", "Our own script averages the atoms' charges, and gives any maximum of the density on a bond between two like atoms of a non-metal or metalloid to those atoms.", "Electrons between the atoms, as in an electride, count as an atom's unless the density has a maximum there."], "structure": {"cell": {"a": 6.088, "c": 6.088}, "sites": [["La", "2d", "1/3", "2/3", 0.154], ["Ag", "6i", 0.1756, 0.8244, 0.6743], ["Zn", "1a", 0, 0, 0]], "relaxed_in": "r²SCAN", "starting_structure": "a calculated one from the Alexandria database"}, "values": {"mean_charges_e": {"La": 1.51, "Ag": -0.49, "Zn": -0.09}, "mean_basin_volumes_Å3": {"La": 23.2, "Ag": 21.9, "Zn": 17.5}}, "ground_state": {"method": "r²SCAN", "program": "our DFT code", "energy_above_hull_meV_per_atom": 77, "magnetic_order": "none"}, "run_times": {"this_property": ["Our DFT code, r²SCAN single point with Bader charges (9 atoms, 486 k-points): 41 s on 4 vCPUs (Intel Xeon)."]}}